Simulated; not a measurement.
{"step": "Ru(EtCp)(dmpd)* → Ru(CH3C(CH)CHC(CH2)CH3)(EtCp)* + H*", "covered_by": "dmpd*, 2 in the cell, or 1.2 a nm²", "abbreviations": {"dmpd": "2,4-dimethylpentadienyl, C7H11", "EtCp": "ethylcyclopentadienyl, C7H9"}, "face": "Ru(10-15)", "about": "Part of a network of reactions for the thermal atomic layer deposition of Ru on itself. The slab was cut from the crystal at rev-vdW-DF2's lattice (a = 2.711, c = 4.276 Å), and is 7.2 Å thick, with its lowest 50% of atoms held. It has narrow (0001) terraces, between steps of both close-packed sorts. In rev-vdW-DF2's tests of this slab with Cl, CO and an adatom, a finer k-mesh than the energies' moved an energy of adsorption by up to 0.01 eV (0.6%), a wider cell (where the site was the same) by 0.01 eV (0.6%), and more held layers by 0.13 eV (7.0%), where the percentages are of those energies' mean size.", "method": "Plane-wave PAW DFT in our DFT code. rev-vdW-DF2 made the structures and vibrations, from starts that learned potentials proposed, and r²SCAN+rVV10, optB88-vdW and RPBE are single points on those structures. optB88-vdW is close kin to rev-vdW-DF2, so their agreement shows little. RPBE has no dispersion, so it binds large fragments too weakly, to the slab and to each other. A star marks what is adsorbed. Energies are electronic, with no zero-point energy unless they say so. PET-MAD ran with D3 dispersion. The slab is Ru100, with its lowest 50 atoms held, in a cell of 1.69 nm² by 25 Å, with a dipole correction. Its k-mesh is 2×2 shifted for structures and 2×2 shifted for energies, which are extrapolated from a Gaussian smearing of 0.2 eV. Each energy had a search for lower electronic states. rev-vdW-DF2's also tested for a magnet, and the other methods have spin only where it found one. In a bond or a structure the slab's atoms are marked (s) and the layer's (l), and z is from the slab's highest atom under the layer alone. Atoms count as bonded within 1.22 times the sum of their covalent radii plus 0.1 Å, and hollows of different stacking aren't told apart. Wavenumbers are with the slab held still, so by the reduced mass the stretch of a bond to one of its atoms is too low, by up to about half where that atom is much the lighter. The layer is held still too, so the stretch of a heavy atom's bond to one of its light atoms can be several times too low. The layer's copies are spectators, and whatever the equation names is added to them. Every structure has that same count, which stay whole on the slab but are arranged anew, and its energy is taken against the layer alone, as its own search arranged it, which needn't be the lowest way. What is added can squeeze the spectators into the rest of a small cell, which can cost more than on a wide face at this coverage. Only a metal atom that is added, bare or in a complex, may bond to spectators, and not if one of its ligands is their like. Any other bond to one counts as another species, and so as another step. Whether such a layer would form, or last at a process's temperature, isn't tested here. Each reactant and product is at its lowest found, in a cell of its own with the whole layer. But Ru(EtCp)(dmpd)* was sought by landing the free molecule, so a lower form may lie behind a barrier. A path may pass through such a form, and the values still count from the given one.", "the_layer_alone_in_rev-vdW-DF2": {"copies_by_their_bonds": {"C to 1 Ru (×3); C to 2 Ru (×2)": 1, "C to 1 Ru (×2); C to 2 Ru (×3)": 1}}, "search": "The learned potential PET-MAD began 18 scans and 40 guesses with the bonds half made, tried tops in 64 further arrangements of the spectators, and refined the lowest. A further search put DFT's top on the clean face among the spectators. DFT tried only the lowest few paths, and a lower one may exist. Moves between sites, of the spectators too, are taken to be faster than the step.", "known_errors": ["Against 15 barriers of small molecules on Ru, Rh, Ir and NiAl, derived from measurements (three are those of functionals that match molecular beams, one of them RPBE), the mean absolute error was 0.41 eV (46% of the mean size) in rev-vdW-DF2, 0.50 (55%) in r²SCAN+rVV10, 0.35 (39%) in optB88-vdW and 0.16 (18%) in RPBE. On average rev-vdW-DF2 put the 7 from the gas 0.56 eV (77%) too low, the 5 splittings on the surface 0.29 eV (31%) too low and the 3 recombinations 0.28 eV (22%) too high. In rev-vdW-DF2, 29 differences between them of over 0.2 eV (0.87 on average) were 58% off, and 86% had the right sign. So rev-vdW-DF2 missed our pass mark (0.2 eV and 25%, with differences under 50% off and 85% right in sign). RPBE met it. Trends between faces are barely tested. No measured case had a halogen, a precursor or a large ligand, or was on Mo or a silicide.", "In all 26 whole reactions that were checked against tabulated enthalpies (of metal halides, carbonyls and RuO₄), all four methods put the way from the gaseous precursor to the film too far uphill, by a mean 1.6 to 1.9 eV a molecule (47% to 57% of the mean size). Their spread doesn't show this error, and how it's shared among the steps is unknown.", "That check is of clean faces. Among spectators only two values were checked, water's binding among O on Ru and CO's barrier to burning among O on Rh (with 0.44 of a layer, against the measured 0.5), and the mean absolute error was 0.18 eV (20% of the mean size) in rev-vdW-DF2, 0.33 (37%) in r²SCAN+rVV10, 0.18 (21%) in optB88-vdW and 0.27 (30%) in RPBE. These are too few for a pass.", "A lower arrangement may exist. A fragment that is no step's reactant has seldom had such a start.", "Of 161 random states and tops on covered faces, a search twice as long from another seed found one lower by over 0.1 eV for 29 (18%), by 1.12 eV at most, and only a higher one for 25. It found one for 1 of the 2 that had none.", "In 14 random cases with no spin in the narrower cells, VASP's r²SCAN+rVV10 gave the saddles' heights over their two ends within 0.008 eV of this program's on average (1.0% of their mean size), and 0.04 eV at worst."], "outcome": "The top is a saddle that was converged on DFT's forces, with a negative curvature along its mode. DFT relaxations from its two sides gave the structures before and after it. Those could stop at 0.05 eV/Å, so either may be a shelf and no true minimum.", "top_above_the_reactants_eV": {"covered": {"rev-vdW-DF2": 0.21, "r²SCAN+rVV10": 0.24, "optB88-vdW": 0.27, "RPBE": 0.18, "range": "0.09 eV, 40% of their mean size (0.06 eV without RPBE)"}, "clean": {"r²SCAN+rVV10": 0.36, "optB88-vdW": 0.38, "RPBE": 0.37}}, "top_above_the_free_molecule_eV": {"covered": {"rev-vdW-DF2": -1.95, "r²SCAN+rVV10": -2.45, "optB88-vdW": -1.85, "RPBE": 2.08, "range": "4.53 eV, 218% of their mean size (0.60 eV without RPBE)", "signs": "differ, but only by RPBE's"}, "clean": {"rev-vdW-DF2": -3.8, "r²SCAN+rVV10": -4.34, "optB88-vdW": -3.79, "RPBE": -1.17}}, "rise_of_the_top_from_the_clean_face_eV": {"rev-vdW-DF2": 1.85, "r²SCAN+rVV10": 1.9, "optB88-vdW": 1.94, "RPBE": 3.25, "range": "1.40 eV, 63% of their mean size (0.09 eV without RPBE)", "signs": "agree"}, "entrance": "PET-MAD pressed the molecule through the layer onto the slab and lifted it off in several ways, and DFT relaxed only the highest point of the lowest one or two, with the height of its centre held and springs that keep its bonds from stretching far, which can raise it. A point whose layer then moved by over 0.8 Å is passed over, so the easiest way in may be lower. It lay 2.8 Å from the slab, and at -0.76 eV against the free molecule in rev-vdW-DF2. So no clear barrier over the gas was seen, but the potential may hide one further in. The layer moved by up to 0.4 Å in that relaxation, so a point further in may lie higher.", "rates": {"about": "By transition-state theory, at kT/h over the highest in free energy of the top and the two sides, with no tunnelling, diffusion or count of equivalent paths. Where two fragments meet, a constant is per site, and is to be multiplied by both coverages. The adsorbate's atoms vibrate harmonically on a rigid slab, with imaginary modes and those under 50 cm⁻¹ raised to that, which understates the entropy of what is loosely bound. They leave out the layer's own vibrations and the entropy of its arrangements. The products apart have no energy here, so no rise to them is counted.", "°C": [200, 300, 400], "forward": {"rev-vdW-DF2_zero_point_change_to_the_top_eV": -0.11, "rev-vdW-DF2_prefactor_over_the_top_at_300_°C_per_s": "2.0e+13", "log10_rate_constant_per_s": {"rev-vdW-DF2": [12.1, 12.4, 12.6], "r²SCAN+rVV10": [11.8, 12.1, 12.4], "optB88-vdW": [11.5, 11.9, 12.1], "RPBE": [12.5, 12.7, 12.9], "range": [1.0, 0.8, 0.8], "range_without_RPBE": [0.6, 0.5, 0.5]}}, "from_the_gas": {"about": "Of an ideal gas that is trapped at every collision, and then either leaves or takes this step, on 15 sites a nm². It assumes a free way to where the path begins, which may be a ready hole in the layer, so the real chance may be orders of magnitude lower.", "collisions_per_site_and_s_at_10_Pa": [4700.0, 4300.0, 4000.0], "log10_chance_per_collision_if_the_way_in_is_free": {"rev-vdW-DF2": [0.0, 0.0, 0.0], "r²SCAN+rVV10": [0.0, 0.0, 0.0], "optB88-vdW": [0.0, 0.0, 0.0], "RPBE": [-25.9, -22.2, -19.6], "range": [25.9, 22.2, 19.6], "range_without_RPBE": [0.0, 0.0, 0.0]}}}, "in_rev-vdW-DF2": {"apart": {"Ru(EtCp)(dmpd)*": "Ru to 5 Ru; C to 1 Ru (×6); H to 1 Ru", "H*": "H to 2 Ru"}, "along_the_path": {"before": {"eV_against_the_top_on_the_structures_mesh": -0.22, "parting_C13–H14_Å": 1.17, "bonded": "Ru to 5 Ru; C to 1 Ru (×6); H to 1 Ru"}, "top": {"eV_against_the_top_on_the_structures_mesh": 0.0, "parting_C13–H14_Å": 1.55, "bonded": "Ru to 5 Ru; C to 1 Ru (×5); C to 2 Ru; H to 1 Ru"}, "after": {"eV_against_the_top_on_the_structures_mesh": -1.05, "parting_C13–H14_Å": 2.87, "bonded": "Ru to 5 Ru; C to 1 Ru (×4); C to 2 Ru; H to 3 Ru"}}, "at_the_top": {"bonds_to_the_slab_Å": {"Ru1–Ru(s)": [2.56, 2.69, 2.82, 2.95, 3.04], "C2–Ru(s)": [2.21], "C5–Ru(s)": [2.21], "C10–Ru(s)": [2.3], "C12–Ru(s)": [2.17], "C13–Ru(s)": [2.19, 2.49], "H14–Ru(s)": [1.68], "C34–Ru(s)": [2.51]}, "own_bonds_Å": {"C2–C5": 1.43, "C5–C6": 1.51, "C5–C10": 1.46, "C10–C12": 1.44, "Ru1–C13": 2.1, "C12–C13": 1.5, "C12–C16": 1.51, "C20–C24": 1.53, "Ru1–C27": 2.34, "C24–C27": 1.5, "Ru1–C28": 2.29, "C27–C28": 1.42, "Ru1–C30": 2.21, "C28–C30": 1.44, "Ru1–C32": 2.22, "C30–C32": 1.42, "Ru1–C34": 2.26, "C27–C34": 1.45, "C32–C34": 1.44}, "bader_charge_e": -0.58, "bader_charges_e": {"Ru1": 0.39, "C2": -0.17, "C5": -0.08, "C6": 0.03, "C10": -0.11, "C12": -0.1, "C13": -0.27, "C16": 0.01, "C20": 0.03, "C24": 0.05, "C27": -0.07, "C28": -0.09, "C30": -0.1, "C32": -0.1, "C34": -0.21}, "work_function_eV": {"the_layer_alone": 4.01, "with_it": 3.48}, "wavenumbers_cm-1": "854i 31 50 68 82 93 98 104 125 136 152 159 166 171 199 209 218 262 265 304 305 322 347 352 359 391 411 426 480 518 548 565 581 617 623 664 728 750 770 776 788 810 825 838 845 866 898 899 942 951 964 971 990 1003 1008 1013 1022 1038 1045 1051 1122 1134 1163 1208 1214 1232 1274 1291 1323 1328 1344 1348 1352 1357 1369 1394 1412 1415 1424 1427 1434 1441 1441 1446 1456 1806 2766 2852 2869 2871 2898 2913 2935 2948 2968 2976 3000 3005 3024 3030 3054 3056 3109 3111 3130", "to_the_nearest_spectators_Å": ["H9–H(l) 2.05", "H19–H(l) 2.06"], "structure_Å": "Ru1 0.00 0.00 0.93; C2 1.04 5.50 1.59; H3 2.10 5.26 1.42; H4 0.90 6.52 1.96; C5 0.13 4.50 2.05; C6 -1.03 4.87 2.95; H7 -1.96 4.35 2.65; H8 -0.80 4.58 3.99; H9 -1.23 5.95 2.93; C10 0.42 3.08 1.93; H11 -0.45 2.45 2.12; C12 1.69 2.42 1.87; C13 1.72 0.93 1.71; H14 3.12 0.77 1.08; H15 2.09 0.42 2.62; C16 2.98 3.01 2.42; H17 3.29 2.40 3.30; H18 2.87 4.04 2.76; H19 3.79 2.96 1.68; C20 -3.19 1.53 4.10; H21 -3.57 0.59 4.53; H22 -2.35 1.87 4.72; H23 -3.99 2.29 4.17; C24 -2.76 1.34 2.64; H25 -3.63 1.08 2.01; H26 -2.39 2.29 2.23; C27 -1.74 0.25 2.48; C28 -0.51 0.09 3.16; H29 -0.07 0.82 3.85; C30 0.08 -1.17 2.80; H31 1.02 -1.58 3.17; C32 -0.81 -1.82 1.90; H33 -0.68 -2.82 1.48; C34 -1.92 -0.94 1.68; H35 -2.91 -1.22 1.26; Ru(s) -0.99 1.28 -1.53; Ru(s) 0.30 -1.12 -1.50; Ru(s) -2.30 -0.96 -0.80; Ru(s) 1.01 2.38 -0.19; Ru(s) 2.30 0.03 -0.19; Ru(s) -0.17 4.82 -0.11; H(l) -1.51 7.54 1.67; H(l) 5.31 4.27 2.16"}}, "notes": ["In RPBE the reactant lies above the free molecule at this structure, so barriers and rates from that state mean little there."], "run_times": ["a search for a fragment's layers with the learned potential PET-MAD (190 atoms): 2,740 s on 16 vCPUs (AMD EPYC).", "anneals by molecular dynamics, and relaxations with a learned potential, and not DFT (136 atoms): 121 s on one shared H100.", "relaxations with a learned potential, and not DFT (136 atoms): 2 s on one shared H100.", "rev-vdW-DF2 relaxation of a slab in our DFT code, 4 runs (136 atoms): 371 to 714 s each on 16 vCPUs (AMD EPYC).", "rev-vdW-DF2 single point on a slab in our DFT code, with a search for lower electronic states, 3 runs (136 to 171 atoms): 202 to 2,447 s each on 16 vCPUs (AMD EPYC, Intel Xeon).", "a search for a fragment's poses with the learned potential PET-MAD (135 atoms): 2,777 s on 16 vCPUs (AMD EPYC).", "a search for a step's saddles with the learned potential PET-MAD, 3 runs (135 to 171 atoms): 1,829 to 2,731 s each on 16 vCPUs (AMD EPYC, Intel Xeon).", "a search for a fragment's poses among spectators with the learned potential PET-MAD (171 atoms): 3,809 s on 16 vCPUs (Intel Xeon).", "rev-vdW-DF2 search for a saddle and its ends in our DFT code, with the learned potential PET-MAD choosing the steps, 3 runs (171 atoms): 1,261 to 2,430 s each on 16 vCPUs (AMD EPYC, Intel Xeon).", "r²SCAN+rVV10 single point on a slab in our DFT code, with a search for lower electronic states, 2 runs (136 to 171 atoms): 408 to 437 s each on 16 vCPUs (AMD EPYC, Intel Xeon).", "optB88-vdW single point on a slab in our DFT code, with a search for lower electronic states, 2 runs (136 to 171 atoms): 75 to 95 s each on 16 vCPUs (AMD EPYC).", "RPBE single point on a slab in our DFT code, with a search for lower electronic states, 2 runs (136 to 171 atoms): 64 to 82 s each on 16 vCPUs (AMD EPYC).", "rev-vdW-DF2 force constants of an adsorbate by finite differences in our DFT code, 6 runs (171 atoms): 1,143 to 1,891 s each on 16 vCPUs (AMD EPYC, Intel Xeon)."]}